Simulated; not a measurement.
{"fragment": "CH3CO", "formula": "C2H3O", "face": "CoSi₂(111)", "about": "Part of a network of reactions for the thermal atomic layer deposition of CoSi2 on itself. The slab was cut from the crystal at rev-vdW-DF2's lattice (a = 5.349 Å), and is 10.7 Å thick, with its lowest 50% of atoms held and Si outermost. In rev-vdW-DF2 it had the lowest surface energy of 18 endings of 9 low-index faces that aren't polar, each in its smallest cell, at chemical potentials midway between those of the film's equilibria with its two neighbouring solids. In rev-vdW-DF2's tests of this slab with Cl, CO and an adatom, a finer k-mesh than the energies' moved an energy of adsorption by up to 0.02 eV (1.6%), a wider cell (where the site was the same) by 0.01 eV (1.2%), and more held layers by 0.09 eV (7.5%), where the percentages are of those energies' mean size.", "method": "Plane-wave PAW DFT. rev-vdW-DF2 made the structures and vibrations, from starts that learned potentials proposed, and r²SCAN+rVV10, optB88-vdW and RPBE are single points on those structures. optB88-vdW is close kin to rev-vdW-DF2, so their agreement shows little, and RPBE has no dispersion, so it binds large fragments too weakly. A star marks what is adsorbed. Each fragment is alone in its cell on a clean face, where a film that grows is crowded and rough. Energies are electronic, with no zero-point energy unless they say so. The slab is Co36Si72, with its lowest 54 atoms held, in a cell of 1.12 nm² by 27.5 Å, with a dipole correction. Its k-mesh is 2×2 shifted for structures and 3×3 shifted for energies, which are extrapolated from a Gaussian smearing of 0.2 eV. Each energy had a search for lower electronic states. rev-vdW-DF2's also tested for a magnet, and the other methods have spin only where it found one. Free molecules and solids were relaxed in rev-vdW-DF2 too, in cells and meshes of their own, and each method has one cutoff for them and the slab. Atoms count as bonded within 1.22 times the sum of their covalent radii plus 0.1 Å, and hollows of different stacking aren't told apart. Wavenumbers are with the slab held still, so by the reduced mass the stretch of a bond to one of its atoms is too low, by up to about half where that atom is much the lighter.", "search": "The learned potential PET-MAD relaxed 112 starts, which were made by docking it at random sites. It then tried 64 changes to the lowest. Another learned potential relaxed 144 more starts. DFT relaxed 2 of the proposed structures.", "known_errors": ["Against 9 binding energies of H, O and small molecules on Ru, Rh and Ir, derived from measurements, the mean absolute error was 0.33 eV (29% of the mean size) in rev-vdW-DF2, 0.49 (43%) in r²SCAN+rVV10, 0.33 (29%) in optB88-vdW and 0.29 (25%) in RPBE. In rev-vdW-DF2, all of them were too strong. RPBE's error is mostly that of NH₃ and two alkanes, which it binds too weakly or not at all. In rev-vdW-DF2, 7 differences between them of over 0.2 eV (0.61 on average) were 25% off, and 100% had the right sign. So rev-vdW-DF2 missed our pass mark (0.2 eV and 25%, with differences under 50% off and 85% right in sign). Trends between faces are barely tested. No measured case had a halogen, a precursor or a large ligand, or was on Mo or a compound.", "A random 75 early fragments were searched again, about three times as hard and from another seed. In rev-vdW-DF2 that found a state over 0.1 eV lower (3% of a mean formation energy) in 6 of them, by at most 0.8 eV. The larger ones among them had had about 50 to 65 starts on PET-MAD, where later ones have 112."], "formation_energy_eV": {"reaction": "2 CH4(g) + H2O(g) → CH3CO* + 3.5 H2(g)", "rev-vdW-DF2": 1.63, "r²SCAN+rVV10": 1.72, "optB88-vdW": 1.61, "RPBE": 2.51, "range": "0.90 eV, 48% of their mean size (0.11 eV without RPBE)", "signs": "agree"}, "in_rev-vdW-DF2": {"bonded": "C to 1 Co and 1 Si; O to 1 Si", "bonds_to_the_slab_Å": {"C5–Co(s)": [1.88], "C5–Si(s)": [2.38], "O6–Si(s)": [1.79]}, "own_bonds_Å": {"C1–H2": 1.1, "C1–H3": 1.1, "C1–H4": 1.1, "C1–C5": 1.5, "C5–O6": 1.32}, "bader_charge_e": -0.72, "bader_charges_e": {"C1": 0.0, "H2": 0.03, "H3": 0.05, "H4": 0.05, "C5": 0.43, "O6": -1.28}, "work_function_eV": {"clean": 5.15, "with_it": 4.74}, "d_band_centre_of_the_bonded_atoms_when_clean_eV": -1.26, "largest_move_of_a_slab_atom_Å": 0.21, "structure_Å": "C1 0.00 0.00 2.58; H2 -0.92 0.54 2.31; H3 0.64 0.65 3.20; H4 -0.25 -0.89 3.19; C5 0.77 -0.44 1.37; O6 1.88 -1.08 1.68; Co(s) 0.47 -0.26 -0.47; Si(s) 2.48 -1.42 0.03"}, "run_times": ["a search for a fragment's poses with the learned potential PET-MAD (114 atoms): 657 s on 16 vCPUs (Intel Xeon).", "relaxations with a learned potential, and not DFT (114 atoms): 21 s on one shared H100.", "rev-vdW-DF2 relaxation of a slab, 3 runs (108 to 114 atoms): 32 to 343 s each on 16 vCPUs (AMD EPYC).", "rev-vdW-DF2 single point on a slab, with a search for lower electronic states, 3 runs (108 to 114 atoms): 19 to 427 s each on 16 vCPUs (AMD EPYC).", "r²SCAN+rVV10 single point on a slab, with a search for lower electronic states, 2 runs (108 to 114 atoms): 115 to 217 s each on 16 vCPUs (AMD EPYC).", "optB88-vdW single point on a slab, with a search for lower electronic states, 2 runs (108 to 114 atoms): 45 to 97 s each on 16 vCPUs (AMD EPYC).", "RPBE single point on a slab, with a search for lower electronic states, 2 runs (108 to 114 atoms): 34 to 68 s each on 16 vCPUs (AMD EPYC).", "rev-vdW-DF2 force constants of an adsorbate by finite differences in the DFT code (114 atoms): 809 s on 16 vCPUs (AMD EPYC)."]}